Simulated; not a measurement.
{"formula": "In2Ti2O7", "space_group": "C2/m", "property": "point defect", "of": {"defect": "interstitial Ti"}, "method": {"name": "HSE06 supercell at one k-point, with the atoms held where r²SCAN left them after a search in PBEsol, and corrected for its size", "program": "VASP 6.6.1, with our DFT code for the band gap and the permittivities, and pydefect 0.10.1 for the correction"}, "notes": ["Charges from +4 to −2 were calculated, in a supercell of 66 atoms whose images lie 10.4 Å apart. There, at one mean-value k-point, away from Γ, VASP relaxed 20 defect structures with PBEsol, and then, with r²SCAN, the best at each charge that the defect held. A relaxation stops, often at its first step in the second functional, once it is predicted to gain under 4 meV more in the first or 8 meV in the second, and that gain is counted. One that runs out of steps may have up to 50 meV left. The size correction (after Kumagai and Oba) uses a static permittivity of 10.6 to 18.1 by axis.", "Where Ti has a partly filled d or f shell, its levels are less sure, since its structures and spins come from semilocal functionals, and a hybrid too can misplace such a shell.", "Each charge's spin was chosen at a k-point that splits degenerate levels, and in PBEsol unless another came close there, so a higher one may be the true one. Only its likeliest places were calculated, so a lower one may have been missed. Only the nearest neighbours are listed, so longer bonds may be left out.", "In such a compound of Ti, HSE06's gap may be too wide as well as too narrow, and the levels' depths err with it.", "The remaining notes are on the crystal's structure and ground state.", "In a wide-gap oxide of Ti, V, Nb, Ta, Mo or W, the gap in r²SCAN is typically 0 to 15% below the measured edge of absorption, by our tests."], "caution": "Some of these results are doubtful; see the notes after them.", "values": {"host_band_gap_eV": 4.86, "stable_charges": null, "transition_levels": [{"charges": "+4/+3", "above_valence_band_eV": 2.64, "below_conduction_band_eV": 2.22}, {"charges": "+3/+1", "above_valence_band_eV": null, "below_conduction_band_eV": null}, {"charges": "+1/0", "above_valence_band_eV": 4.28, "below_conduction_band_eV": 0.58}]}, "structure": {"cell": {"a": 6.493, "b": 9.064, "c": 5.208, "beta": 100.72}, "sites": [["In", "4g", 0, 0.3117, 0], ["Ti", "4i", 0.2501, 0, 0.3994], ["O", "2c", 0, 0, 0.5], ["O", "4i", 0.429, 0, 0.7271], ["O", "8j", 0.2322, 0.1699, 0.2062]], "relaxed_in": "r²SCAN", "starting_structure": "a calculated one, made by putting other elements into a structure from the Materials Project or the Crystallography Open Database and relaxing it with the learned potential PET-OMat"}, "ground_state": {"method": "r²SCAN", "program": "our DFT code", "energy_above_hull_meV_per_atom": 33, "magnetic_order": "none"}, "notes_on_the_results": {"notes": ["VASP then ran HSE06 on six of the defect's structures and on the perfect cell, with the atoms held. Those are the states that were stable in r²SCAN or might become so, with any other spin that lay lowest in PBEsol but that neither of the two could hold, and the hybrid hasn't tested any other charge. The valence-band top is the perfect cell's highest level, moved by r²SCAN's step from its k-point to the true top, and the gap of 4.9 eV is HSE06's by our DFT code.", "A charge of −1 isn't counted, since its last carriers may belong to the host, and stay near the defect only in so small a cell. But it may be a real state of the defect.", "At a charge of +2 it was run only without spin, between two states that have spin. So a lower state there may have been missed, and the level that skips it isn't settled.", "As the Fermi level rises through the gap, the defect's charge seems to go from +4 to +3, then +1, then 0, then −1. (+4/+3) lies 2.64 eV above the valence-band top and 2.22 eV below the conduction-band bottom. (+3/+1) isn't settled, and came out 3.67 eV above the valence-band top and 1.19 eV below the conduction-band bottom. It takes more than one electron at once, but there the charge +2 lies 0.06 eV higher, so near that a negative U isn't shown. (+1/0) lies 4.28 eV above the valence-band top and 0.58 eV below the conduction-band bottom. (0/−1) isn't settled, and came out 4.71 eV above the valence-band top and 0.15 eV below the conduction-band bottom.", "Counting from the valence-band top, the study from r²SCAN's energies, in the same gap, has (+4/+3) at 2.81 eV; (+3/+2) at 3.45 eV; (+2/+1) at 3.62 eV; (+1/0) at 4.12 eV.", "At a charge of +4, it has 5 O at 1.89 to 1.97 Å. At a charge of +3, with one unpaired electron and 83% of the atoms' spin on one Ti, it has 5 O at 1.93 to 2.07 Å. At a charge of +1, with one unpaired electron and 80% of the atoms' spin on one Ti, it has 5 O at 1.94 to 2.20 Å, and one In atom has moved 0.9 Å away from it. At a charge of 0, with two unpaired electrons and 57% of the atoms' spin on one Ti, it has 5 O at 2.00 to 2.23 Å, and one In atom has moved 0.8 Å away from it. At a charge of −1, with one unpaired electron and 81% of the atoms' spin on three Ti, it has 5 O at 2.01 to 2.28 Å, and one In atom has moved 0.8 Å away from it.", "At a charge of −1, HSE06 leaves a force of 1.2 eV/Å, net of any in the perfect cell, on an atom, so that state might gain up to some tenths of an eV by relaxing."], "on_the_method": {"known_error": "This sort of defect wasn't checked systematically, but donors' levels deeper than 0.1 eV were 0.3 eV from measured ones on average, and anion vacancies' 0.5 eV."}}, "run_times": {"this_property": ["Our DFT code, r²SCAN single point (11 atoms, 64 k-points): 7 s on 4 vCPUs (AMD EPYC).", "Our DFT code, HSE06 single point with band energies (11 atoms, 36 k-points, bands at 5 k-points): 35 s on 16 vCPUs (AMD EPYC).", "Our DFT code, r²SCAN single point with band energies (11 atoms, 144 k-points, bands at 4 k-points): 9 s on 4 vCPUs (AMD EPYC).", "Our DFT code, r²SCAN DFPT Γ-point phonons, permittivity and Born charges with their ground state (11 atoms, 64 k-points, further k-points of its own for the field's response): 20 s on 16 vCPUs (AMD EPYC).", "pydefect, finite-size charge corrections, 27 runs: 1 to 4 s each on 4 vCPUs, summing to 66 s.", "Its runs, timed or not, include those on the perfect crystal, and the semilocal search for the defect's structures."]}}